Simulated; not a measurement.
{"formula": "Sr5(BO3)3Br", "space_group": "C222_1", "property": "dielectric response", "method": {"name": "r²SCAN perturbation theory, at 0 K", "program": "dft", "known_error": "In our tests against measurements, in r²SCAN, electronic permittivities of main-group and closed-shell compounds were typically 4% too high (65 crystals), and static ones under 20 were 4% off (85, mostly measured at room temperature)."}, "notes": ["The indices and the reflectance, at normal incidence, hold well below the gap and above the vibrations, and the polarisability is by Clausius and Mossotti's relation. A single permittivity is a mean over directions, and the single index and the reflectance follow from the mean electronic permittivity. The principal indices are listed lowest first, and the birefringence is their spread.", "Tensors have x along a and y in the plane of a and b, and a Born tensor is that of the atom at its site's listed position, with a row for each direction of the field. An element's sites are numbered in the structure's order.", "The listed frequencies are harmonic, at Γ and transverse, with each degenerate set given once. Stability away from Γ wasn't calculated.", "The static permittivity is for a cell that keeps its shape, so it leaves out any part from a piezoelectric strain.", "The remaining notes are on the crystal's structure and ground state.", "The gap in r²SCAN is typically 20 to 30% too narrow, by our tests."], "values": {"static_permittivity": 10.4, "electronic_permittivity": 3.0, "ionic_permittivity": 7.43, "refractive_index": 1.73, "principal_refractive_indices": [1.726, 1.729, 1.743], "birefringence": 0.017, "reflectance_below_the_gap": 0.072, "electronic_polarisability_Å3_per_formula_unit": 25.8, "static_permittivity_tensor": [[9.06, 0, 0], [0, 12.0, 0], [0, 0, 10.2]], "electronic_permittivity_tensor": [[3.04, 0, 0], [0, 2.98, 0], [0, 0, 2.99]], "born_charges_e": [{"site": "Sr1", "mean": 2.54, "tensor": [[2.63, 0, 0], [0, 2.47, 0.16], [0, 0.17, 2.51]]}, {"site": "Sr2", "mean": 2.48, "tensor": [[2.38, 0, -0.04], [0, 2.42, 0], [-0.08, 0, 2.66]]}, {"site": "Sr3", "mean": 2.48, "tensor": [[2.41, 0, -0.25], [0, 2.35, 0], [-0.28, 0, 2.68]]}, {"site": "Sr4", "mean": 2.4, "tensor": [[2.53, 0.05, 0.04], [0.06, 2.31, -0.04], [0.08, 0, 2.37]]}, {"site": "B1", "mean": 1.96, "tensor": [[2.5, 0, 0], [0, 0.76, 0.16], [0, 0.06, 2.62]]}, {"site": "B2", "mean": 1.98, "tensor": [[2.47, -0.21, -0.62], [-0.21, 2.52, -0.78], [-0.66, -0.8, 0.95]]}, {"site": "O1", "mean": -1.95, "tensor": [[-2.65, 0, 0], [0, -1.48, -0.03], [0, -0.01, -1.71]]}, {"site": "O2", "mean": -1.95, "tensor": [[-1.91, -0.32, 0.36], [-0.36, -2.0, 0.4], [0.34, 0.34, -1.95]]}, {"site": "O3", "mean": -1.9, "tensor": [[-1.87, 0.37, 0], [0.42, -2.41, 0.41], [-0.01, 0.39, -1.41]]}, {"site": "O4", "mean": -1.87, "tensor": [[-2.44, 0.27, -0.36], [0.23, -1.82, -0.07], [-0.38, -0.07, -1.35]]}, {"site": "O5", "mean": -1.88, "tensor": [[-1.91, 0.08, 0.37], [0.1, -1.38, -0.06], [0.35, -0.02, -2.34]]}, {"site": "Br", "mean": -1.08, "tensor": [[-1.0, 0, -0.14], [0, -0.96, 0], [-0.16, 0, -1.28]]}], "infrared_active_frequencies_cm-1": [57, 64, 68, 78, 81, 82, 85, 92, 92, 95, 98, 104, 110, 110, 118, 124, 133, 140, 141, 147, 149, 154, 156, 158, 164, 166, 169, 170, 176, 181, 183, 191, 193, 195, 201, 203, 214, 221, 221, 224, 227, 231, 234, 241, 245, 252, 257, 259, 260, 287, 301, 319, 334, 340, 581, 583, 584, 585, 593, 595, 596, 598, 602, 748, 756, 758, 766, 767, 913, 914, 916, 918, 1195, 1205, 1245, 1250, 1261, 1271, 1274, 1278, 1304], "permittivity_that_each_adds": [0.99, 0.14, 0.0, 0.01, 0.02, 0.0, 0.18, 0.55, 0.02, 0.0, 0.22, 0.11, 0.04, 0.08, 0.01, 0.02, 0.01, 0.07, 0.0, 0.02, 0.03, 0.04, 0.05, 0.2, 0.04, 0.04, 0.27, 0.0, 0.07, 0.09, 0.23, 0.06, 0.06, 1.34, 0.47, 0.25, 0.18, 0.1, 0.04, 0.09, 0.01, 0.14, 0.0, 0.02, 0.03, 0.02, 0.32, 0.0, 0.13, 0.0, 0.0, 0.17, 0.01, 0.01, 0.0, 0.0, 0.0, 0.0, 0.0, 0.0, 0.0, 0.01, 0.0, 0.03, 0.0, 0.0, 0.0, 0.03, 0.0, 0.0, 0.0, 0.0, 0.12, 0.01, 0.01, 0.0, 0.05, 0.02, 0.02, 0.02, 0.06], "other_optical_frequencies_cm-1": [84, 95, 102, 123, 132, 152, 174, 184, 200, 205, 221, 245, 259, 297, 314, 577, 599, 605, 748, 915, 923, 1189, 1216, 1293], "highest_polar_longitudinal_frequency_cm-1": 1354}, "structure": {"cell": {"a": 10.052, "b": 14.142, "c": 7.584}, "sites": [["Sr", "4a", 0.2423, 0, 0], ["Sr", "4b", 0, 0.3631, 0.25], ["Sr", "4b", 0, 0.6355, 0.25], ["Sr", "8c", 0.1375, 0.1305, 0.4282], ["B", "4a", 0.627, 0, 0], ["B", "8c", 0.1947, 0.2113, 0.0278], ["O", "4a", 0.4887, 0, 0], ["O", "8c", 0.1174, 0.1469, 0.1166], ["O", "8c", 0.1429, 0.2988, 0.986], ["O", "8c", 0.1738, 0.3112, 0.4856], ["O", "8c", 0.1918, 0.498, 0.8399], ["Br", "4b", 0, 0.9378, 0.25]], "relaxed_in": "r²SCAN", "starting_structure": "a calculated one from the Materials Project"}, "ground_state": {"method": "r²SCAN", "program": "dft", "energy_above_hull_meV_per_atom": 10, "magnetic_order": "none"}, "notes_on_the_results": {"notes": ["Of the 7.43 that the ions add to the mean permittivity, 1.34 comes from the vibration at 195 cm⁻¹ (kinetic energy 70% O and 20% Sr) and 0.99 from that at 57 cm⁻¹ (40% Sr, 37% O and 24% Br). The polar vibrations' mean frequency, weighted by what each adds and taken over inverse squares, is 111 cm⁻¹.", "The lowest optical vibration's kinetic energy is 40% Sr, 37% O and 24% Br, and the highest one's 74% B and 26% O."]}, "run_times": {"this_property": ["r²SCAN DFPT Γ-point phonons, permittivity and Born charges with their ground state (36 atoms, 3×3×3 k-mesh, further k-points of its own for the field's response): 2.6 min on 16 vCPUs (AMD EPYC)."]}}